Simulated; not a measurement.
{"title": "HCl breaking the Si–Si back bond of (*Si)₂(*SiH)SiH, on Si(100)-(2×1), with one H on each dimer atom (doped with As)", "sort": "cleavage of a back bond", "process": "chemical etching, by neutral molecules or atoms in a vacuum, with no ions, light or solvent", "equation": "(*Si)₂(*SiH)SiH + HCl(g) → (*Si)(*SiH)SiHCl + *SiH", "notation": "A star marks an atom that is bound to the rest of the solid, a dot a dangling bond, and (g) one molecule or atom in the gas.", "surface": "Si(100)-(2×1), with one H on each dimer atom. As took the place of one Si atom below the surface, two bonds from the reacting atom. The cell is neutral.", "molecules": ["HCl, hydrogen chloride"], "series": [{"series": "A molecule breaks one of a surface atom's bonds (the proton's relay: none; the surface: Si(100)-(2×1), with one H on each dimer atom; the site: 1; the bond: to *Si (a back bond); the atom's end groups: H; the atom's bonds to the solid: 3; the dopant: As)", "what_changes": "the etchant", "here": "HCl"}, {"series": "A molecule breaks one of a surface atom's bonds (the etchant: HCl; the proton's relay: none; the surface: Si(100)-(2×1), with one H on each dimer atom; the site: 1; the atom's end groups: H; the atom's bonds to the solid: 3; the dopant: As; the kind of bond: one to the solid)", "what_changes": "the bond", "here": "to *Si (a back bond)"}, {"series": "A molecule breaks one of a surface atom's bonds (the etchant: HCl; the proton's relay: none; the surface: Si(100)-(2×1), with one H on each dimer atom; the site: 1; the bond: to *Si (a back bond); the atom's end groups: H; the atom's bonds to the solid: 3)", "what_changes": "the dopant", "here": "As"}], "method": {"slab": "The slab was cut from the bulk crystal, with 7 atomic layers and an H-capped back. The lowest 2 layers and their H are held. For this record DFT relaxed all but the 32 held atoms of the slab's 80 (Si₅₅AsH₂₄), in a periodic cell of 10.87 by 10.87 Å at 90° (1.18 nm²) that is 25 Å high. The cell's sides and the held atoms' places were set beforehand, with our DFT code, another plane-wave PAW code.", "dft": "Plane-wave PAW DFT in VASP 6.6.1, with a cutoff of 500 eV, a 2×2 mesh of k-points shifted from Γ by 0.5 and 0.5 of a step, Gaussian smearing of 0.01 eV and a dipole correction. Each gas is one molecule in a box, at the same cutoff. The PAW datasets are VASP's As_GW, Cl_h, H_GW and Si, whose projectors are applied in real space on slabs. Structures were converged on r²SCAN+rVV10's own forces, to 0.03 eV/Å unless a doubt says otherwise, by our optimiser, in which a learned potential only chooses the next point. A few later relaxations took BFGS steps instead. Each energy is then a single point from a fresh start, with its total moment held at a whole number. Where a closed shell on a slab had orbitals that polarise easily, or a narrow gap, a start with opposed moments was tried too, and a triplet if that won, if the gap was narrow or, in r²SCAN+rVV10, if one atom had filled and empty levels close together. A molecule with a small gap was tried at other total moments. Other methods began from r²SCAN+rVV10's moments, and on a slab kept an open shell's total. The lowest state is given, and that search can miss a lower one. The values in HSE06-D3(BJ), rev-vdW-DF2 and RPBE are such single points on r²SCAN+rVV10's structures, and not those methods' own minima or saddles. RPBE has no dispersion term, so can put a state that dispersion binds, as it does a large adsorbed molecule, far too high. Short launches in RPBE start each run, seed its spins, and print the charges of r²SCAN+rVV10's orbitals, which they then hold still. Their energies and forces, of which VASP can warn, aren't used. HSE06's exact exchange is on VASP's coarser grid (PRECFOCK = Fast), which by an estimate puts about 1% of such cases off by 0.02 to 0.05 eV, or over 10% of a small value.", "search": "Paths were searched with the potential PET-MAD (PET-MAD-S 1.6, learned from r²SCAN without spin), with D3(BJ) added. From 2 choices of reacting atoms it relaxed 101 poses with the bonds half made, tried to climb from 8 of them to saddles, and drove the bonds from 26 other starts, and found 4 paths, repeats included. One of the lowest paths was then tried in DFT. Each saddle has a negative curvature in DFT, and was followed down on both sides. A lower path, or another reaction altogether, may exist. Any barrier between the gas and the path's start wasn't searched for in DFT. Beside those counts, a second search from 27 new starts, with another learned potential, offered DFT no further path. The lowest product was also sought by a second search, from new starts.", "zero_point_terms": "They are harmonic, from the vibrations of 12 atoms at and around the reacting bonds, with all the others held. DFT's are from central differences of 0.03 Å, which soften the turning of an X–H, so that a free H₂'s or HF's reads up to about 200i cm⁻¹. "}, "known_errors": ["Where 17 saddles from the same search were set against experiments, mostly for small molecules on silicon and metals, r²SCAN+rVV10's energy from the gas was off by 0.38 eV on average (70% of their mean size), and too low in 16. Against seven measured activation energies of eliminations from silanes, halodisilanes and germanes in the gas, r²SCAN+rVV10 with zero-point terms was off by 0.18 eV on average (8%), and missed our mark on the changes between like reactions (0.28 eV off, or about 100% of their mean size). On those molecules ωB97M-V (7%) and CCSD(T) (5%) met our marks. The highest step of one atom's removal didn't predict the measured activation energies of eight whole etches of Si and SiO₂, and missed our mark. Three of those, all by halogens or their atoms, had a stage for which no path to a stable product was found, and the other five were off by 0.8 eV on average (about 80%). These checks, and any counts of repeated searches, are from calculations in our DFT code, another code. The quickest 26 of 28 steps that were searched afresh in both codes had the same sort of outcome, though in one a search found only a part of the path. Their r²SCAN+rVV10 barriers and other energies differed by a mean 0.018 eV (under 2%), and by at most 0.05 eV but for two reaction energies (0.13 and 0.28 eV), whose searches probably found different products. The other 2 weren't compared.", "In a random 44 steps with a whole barrier, a harder search from another seed moved that by a mean 0.04 eV (3%), and lowered no highest saddle by over 0.05 eV, but in two it found only a barrier 0.3 or 0.5 eV (5 or 48%) higher. Of eight with a partial or stray path, it lowered one by 1.05 eV (75% of those barriers' mean). Of 11 with no barrier, it gave a saddle in one. ", "Energies are electronic ones, extrapolated to no smearing, with no zero-point, thermal or entropy terms and no spin–orbit coupling. They hold for this slab and coverage, and the slab's size wasn't varied for this case.", "One dopant atom in so small a slab is very heavy doping (about 2% of its Si atoms), with no depletion layer. Where its carrier leaves the band for the reacting site, the k-mesh is coarse: in our DFT code a finer one lowered two such barriers on B-doped Si by 0.09 eV (6%). "], "doubts": ["This is the flat monohydride, whereas a wafer that was last cleaned in HF is rougher and richer in H.", "Some of these results are doubtful; see the notes after them."], "reacting_bonds": {"mechanism_searched": "The reacting Si atom gains Cl, and the Si atom from which it parts gains H.", "site_and_mechanism": "directly", "bonds_to_form": ["Si49–Cl81", "Si41–H82"], "bonds_to_break": ["Cl81–H82", "Si49–Si41"]}, "outcome": "The path reached no stable product. The atoms had to be dragged into the product's bonding, and fell out of it when they were let go. Any saddle among the states only leads to an intermediate on the way. But a separate search did find a product that holds, to which no path is given.", "values": [{"quantity": "barrier", "definition": "The path reached no stable product, so the barrier is unknown.", "eV": null}, {"quantity": "adsorption energy", "definition": "The energy of the path's start less that of the reactants apart. It's negative where the gas binds, before it reacts. Only places near the reacting sites were searched.", "eV": {"r²SCAN+rVV10": -0.17, "HSE06-D3(BJ)": -0.22, "rev-vdW-DF2": -0.18, "RPBE": 0.16}, "agreement": "The slab's 3 methods with dispersion agree on the sign, and span 0.05 eV, or 29% of r²SCAN+rVV10's value. RPBE, without dispersion, has the opposite sign to r²SCAN+rVV10.", "zero_point_term_to_add_eV": {"r²SCAN+rVV10": 0.03}}, {"quantity": "reaction energy to the lowest product found"}], "notes": ["No rate is given, since the barrier or the vibrations that were calculated don't support one.", "HSE06-D3(BJ)'s values, and any that build on them, are less sure for the surface before the step, the path's start, saddle 1 and saddle 2, where r²SCAN+rVV10's gap is under 0.3 eV, since exact exchange on so few k-points can open a false gap."], "states": {"about": "All of these are r²SCAN+rVV10's, unless a key names another method. An atom's number is its place in the cell, and a bonded neighbour is any atom within about 1.3 times the sum of the covalent radii, which at a saddle can be a mere contact. Energies count from the surface before the step, with any arriving gas far away. An imaginary wavenumber is from DFT's curvature along a direction that the optimiser's model gave, so its size is roughly a lower limit. Stiff vibrations are the harmonic ones above 1300 cm⁻¹, of the atoms around the reacting bonds alone. An atom's moment is that within its Voronoi cell. A slab's gap and edges are those of the whole thin slab at its k-points, surface states and underside included, so they aren't the material's own. Those points omit Γ, so they can overstate even the slab's gap, and serve only to compare states. Where a molecule has no bound empty level, its LUMO is a state of its box. The dipole is the whole cell's, and is positive where its positive end is on top. Bader's charges are left out where their basins were doubtful, and on a slab with covalent bonds between like atoms, where their signs can mislead. Hirshfeld's are on another scale, and are usually several times smaller. ", "in_order": [{"state": "the surface before the step", "is": "a minimum", "lengths_Å": {"Si49–Si41": 2.35}, "stiff_vibrations_per_cm": [2152, 2156, 2160], "bonded_neighbours_Å": {"Si41": "Si50 2.35, Si49 2.35, Si34 2.37, As37 2.40", "Si49": "H73 1.49, Si48 2.34, Si41 2.35, Si52 2.40"}, "hirshfeld_charges_e": {"Si41": 0.03, "Si49": 0.07}, "moments_muB": {"cell": 1.0}, "gap_eV": {"r²SCAN+rVV10": 0.0, "HSE06-D3(BJ)": 0.0}, "dipole_e_Å": 0.07}, {"state": "the arriving gas", "is": "a molecule of HCl", "lengths_Å": {"Cl81–H82": 1.28}, "stiff_vibrations_per_cm": [2979], "bonded_neighbours_Å": {"Cl81": "H82 1.28", "H82": "Cl81 1.28"}, "hirshfeld_charges_e": {"Cl81": -0.11, "H82": 0.11}, "homo_lumo_gap_eV": {"r²SCAN+rVV10": 7.79, "HSE06-D3(BJ)": 8.3}}, {"state": "the path's start", "is": "a minimum", "energy_eV": -0.17, "lengths_Å": {"Si49–Cl81": 4.04, "Si41–H82": 3.48, "Cl81–H82": 1.29, "Si49–Si41": 2.35}, "stiff_vibrations_per_cm": [2086, 2155, 2182, 2798], "bonded_neighbours_Å": {"Si41": "Si49 2.35, Si50 2.35, Si34 2.37, As37 2.41", "Si49": "H73 1.49, Si48 2.34, Si41 2.35, Si52 2.39", "Cl81": "H82 1.29", "H82": "Cl81 1.29"}, "hirshfeld_charges_e": {"Si41": 0.03, "Si49": 0.06, "Cl81": -0.06, "H82": 0.08}, "moments_muB": {"cell": 1.0}, "gap_eV": {"r²SCAN+rVV10": 0.0, "HSE06-D3(BJ)": 0.0}, "dipole_e_Å": 0.0}, {"state": "saddle 1", "is": "a saddle", "energy_eV": 1.06, "lengths_Å": {"Si49–Cl81": 3.48, "Si41–H82": 1.61, "Cl81–H82": 1.95, "Si49–Si41": 2.34}, "angles_deg": {"H82–Cl81–Si49": 61, "Si41–Si49–Cl81": 54, "Cl81–H82–Si41": 105, "Si49–Si41–H82": 100}, "imaginary_wavenumber_per_cm": 471, "stiff_vibrations_per_cm": [1456, 2162, 2172, 2208], "bonded_neighbours_Å": {"Si41": "H82 1.61, Si49 2.34, Si34 2.38, Si50 2.72, As37 2.48", "Si49": "H73 1.48, Si41 2.34, Si48 2.34, Si52 2.38", "Cl81": "none", "H82": "Si41 1.61, Si50 1.76"}, "hirshfeld_charges_e": {"Si41": 0.11, "Si49": 0.07, "Cl81": -0.22, "H82": -0.04}, "moments_muB": {"cell": 1.0, "Si50": 0.11}, "gap_eV": {"r²SCAN+rVV10": 0.0, "HSE06-D3(BJ)": 0.0}, "dipole_e_Å": -0.23, "other_bonds_since_the_reactants": "Si50–H82 formed"}, {"state": "intermediate 1", "is": "a minimum", "energy_eV": 0.02, "lengths_Å": {"Si49–Cl81": 3.43, "Si41–H82": 1.58, "Cl81–H82": 2.75, "Si49–Si41": 2.34}, "other_bonds_since_the_reactants": "Si41–Cl81 and Si50–H82 formed, and As37–Si41 and Si41–Si50 parted"}, {"state": "saddle 2", "is": "a saddle", "energy_eV": 0.97, "lengths_Å": {"Si49–Cl81": 2.21, "Si41–H82": 1.8, "Cl81–H82": 3.05, "Si49–Si41": 2.44}, "angles_deg": {"H82–Cl81–Si49": 71, "Si41–Si49–Cl81": 81, "Cl81–H82–Si41": 72, "Si49–Si41–H82": 93}, "stiff_vibrations_per_cm": [1408, 2010, 2147, 2183], "bonded_neighbours_Å": {"Si41": "H82 1.80, Si34 2.35, Si49 2.44, As37 2.39", "Si49": "H73 1.51, Cl81 2.21, Si48 2.35, Si41 2.44, Si52 2.48", "Cl81": "Si49 2.21", "H82": "Si50 1.59, Si41 1.80"}, "hirshfeld_charges_e": {"Si41": 0.06, "Si49": 0.09, "Cl81": -0.14, "H82": -0.08}, "moments_muB": {"cell": 1.0, "Si41": 0.31, "Si50": 0.11}, "gap_eV": {"r²SCAN+rVV10": 0.28, "HSE06-D3(BJ)": 0.48}, "dipole_e_Å": -0.27, "other_bonds_since_the_reactants": "Si50–H82 formed, and Si41–Si50 parted"}, {"state": "intermediate 2", "is": "a minimum", "energy_eV": 0.95, "lengths_Å": {"Si49–Cl81": 2.12, "Si41–H82": 1.87, "Cl81–H82": 2.99, "Si49–Si41": 2.65}, "other_bonds_since_the_reactants": "Si50–H82 formed, and Si41–Si50 parted"}, {"state": "the path's end", "is": "no minimum, but the point to which the atoms were dragged", "energy_eV": 0.98, "lengths_Å": {"Si49–Cl81": 2.09, "Si41–H82": 1.78, "Cl81–H82": 3.06, "Si49–Si41": 3.03}, "other_bonds_since_the_reactants": "Si50–H82 formed, and Si41–Si50 parted"}]}, "structures": {"about": "Positions in Å of the reacting groups and the atoms that hold them, with the vacuum along +z. The minima and saddles are r²SCAN+rVV10's. The slab is periodic in its plane, so two bonded atoms may be printed a cell apart.", "the path's start": "Si34 2.71 8.16 12.47; As37 5.43 5.44 12.18; Si41 4.12 6.73 13.73; Si48 1.43 3.99 13.69; Si49 3.23 4.90 14.90; Si50 5.98 7.64 14.86; Si52 4.93 3.21 14.88; H73 2.88 5.28 16.29; Cl81 2.69 8.15 17.23; H82 3.94 8.07 16.93", "saddle 1": "Si34 2.68 8.18 12.48; As37 5.43 5.49 12.26; Si41 3.96 6.71 13.84; Si48 1.42 3.98 13.70; Si49 3.20 4.80 14.98; Si50 6.21 7.70 15.01; Si52 4.93 3.16 14.90; H73 2.85 5.14 16.38; Cl81 2.81 8.10 16.03; H82 4.45 7.59 15.10", "saddle 2": "Si34 2.68 8.17 12.44; As37 5.42 5.46 12.22; Si41 3.71 6.40 13.60; Si48 1.43 3.97 13.75; Si49 2.99 4.80 15.29; Si50 6.30 7.73 15.21; Si52 4.91 3.28 14.96; H73 2.68 4.06 16.58; Cl81 2.32 6.66 16.27; H82 4.89 7.20 14.72"}, "notes_on_the_results": {"doubts": ["By intermediate 1, As37–Si41 and Si41–Si50 parted too. The equation doesn't show that, and the energies include it.", "In the surface before the step, the path's start and saddle 1 the slab has no gap over its k-points, as where a carrier spreads through it, so its total moment is only the one that was imposed. "]}, "run_times": ["r²SCAN+rVV10 relaxation in VASP, with the learned potential PET-MAD choosing the steps (80 atoms): 327 s on 16 vCPUs (AMD EPYC).", "r²SCAN+rVV10 single point in VASP, after a rough start in RPBE, 14 runs (80 to 82 atoms): 313 to 559 s each on 32 vCPUs (AMD EPYC, Intel Xeon).", "search for the step's paths with the learned potential PET-MAD and D3(BJ) (82 atoms): 3,904 s on 16 vCPUs (AMD EPYC).", "starts for a second search with the learned potential PET-MAD and D3(BJ) (82 atoms): 230 s on 8 vCPUs (AMD EPYC).", "searches for saddles and their ends with a learned potential, and not DFT (82 atoms): 97 s on one shared H100.", "r²SCAN+rVV10 relaxation in VASP, with the learned potential PET-MAD choosing the steps, 6 runs (80 to 82 atoms): 410 to 1,203 s each on 32 vCPUs (AMD EPYC, Intel Xeon).", "r²SCAN+rVV10 relaxation of a molecule in VASP, with the learned potential PET-MAD choosing the steps (2 atoms): 57 s on 8 vCPUs (AMD EPYC).", "r²SCAN+rVV10 single point of a molecule in VASP, after a rough start in RPBE (2 atoms): 91 s on 8 vCPUs (AMD EPYC).", "r²SCAN+rVV10 search for saddles and their ends in VASP, with the learned potential PET-MAD choosing the steps (82 atoms): 13,455 s on 32 vCPUs (Intel Xeon).", "search for the lowest product with the learned potential PET-MAD and D3(BJ) (82 atoms): 177 s on 16 vCPUs (AMD EPYC).", "first guesses at the step's saddles with the learned potential PET-MAD and D3(BJ) (82 atoms): 242 s on 16 vCPUs (AMD EPYC).", "relaxations with a learned potential, and not DFT (82 atoms): 45 s on one shared H100.", "checks of the proposed structures with the learned potential PET-MAD and D3(BJ) (82 atoms): 20 s on 8 vCPUs (AMD EPYC).", "r²SCAN+rVV10 relaxation in VASP, by BFGS steps (82 atoms): 1,859 s on 32 vCPUs (AMD EPYC).", "rev-vdW-DF2 single point in VASP, after a rough start in RPBE, 5 runs (80 to 82 atoms): 318 to 741 s each on 16 vCPUs (AMD EPYC, Intel Xeon).", "RPBE single point in VASP, after a rough start in RPBE, 5 runs (80 to 82 atoms): 283 to 679 s each on 16 vCPUs (AMD EPYC).", "HSE06-D3(BJ) single point in VASP, after a rough start in RPBE, 5 runs (80 to 82 atoms): 718 to 1,715 s each on 32 vCPUs (AMD EPYC, Intel Xeon).", "rev-vdW-DF2 single point of a molecule in VASP, after a rough start in RPBE (2 atoms): 48 s on 8 vCPUs (AMD EPYC).", "RPBE single point of a molecule in VASP, after a rough start in RPBE (2 atoms): 26 s on 8 vCPUs (AMD EPYC).", "HSE06-D3(BJ) single point of a molecule in VASP, after a rough start in RPBE (2 atoms): 37 s on 8 vCPUs (AMD EPYC).", "r²SCAN+rVV10 force constants by finite differences in VASP (2 atoms): 359 s on 8 vCPUs (AMD EPYC).", "r²SCAN+rVV10 force constants by finite differences in VASP, 4 runs (80 to 82 atoms): 6,363 to 10,828 s each on 32 vCPUs (AMD EPYC, Intel Xeon)."]}